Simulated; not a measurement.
{"formula": "WO3", "space_group": "Pbcn", "property": "pair of antisites", "of": {"defect": "O and W on each other's sites", "charge": 0}, "method": {"name": "r²SCAN supercell, relaxed in a fixed cell", "program": "dft", "known_error": "It wasn't checked against measurement; in seven tests a larger cell changed it by up to 0.34 eV, and may change it by more where the two atoms aren't neighbours or leave their sites."}, "notes": ["Those differ slightly, which adds to the error of any difference between the runs, and can by itself fail a check.", "Only the neutral defect was calculated, though in a crystal with a gap a charged one may cost less.", "An element's sites are numbered in the order in which the structure lists them.", "The values leave out spin–orbit coupling.", "The remaining notes are on the crystal's structure and ground state.", "A measured crystal that otherwise matches it is reported with a distortion to a lower symmetry, which the calculated one lacks.", "The gap in r²SCAN is typically 20 to 30% too narrow, by our tests."], "structure": {"cell": {"a": 7.338, "b": 7.769, "c": 7.58}, "sites": [["W", "8d", 0.2482, 0.2181, 0.0279], ["O", "8d", 0.0004, 0.2206, 0.9655], ["O", "8d", 0.2144, 0.2424, 0.2594], ["O", "8d", 0.2181, 0.4948, 0.0122]], "relaxed_in": "r²SCAN", "starting_structure": "a calculated one from the Materials Project"}, "values": {"energy_to_exchange_two_nearby_atoms_eV": null}, "ground_state": {"method": "r²SCAN", "program": "dft", "energy_above_hull_meV_per_atom": 0, "magnetic_order": "none"}, "notes_on_the_results": {"notes": ["Its energy isn't settled. Of the 8 atoms over 5.0 Å away, it moves 4 by more than the 0.5 Å that is allowed. The largest such move is O's 0.79 Å, so the supercell may be too small for it, or the crystal unstable. With both atoms back on their own sites, the supercell doesn't return to the crystal's state, but stays 0.41 eV above it. In a supercell of 64 atoms that repeats every 10.5 Å, the calculation gave 7.67 eV for the exchange of O1–W (4.34 Å). That is after 0.25 eV was taken off, by an estimate, for electrons or holes that crowd the bands. Relaxed again without the swap, the supercell stays 0.41 eV above the undistorted crystal, so the swap is set against the undistorted one, with only 0.05 eV taken off for that. A lone swap's energy in this crystal may be very different, so nothing here counts as a value. A learned potential (PET-OMat) finds the crystal itself ready to distort, which may be its own error, so DFT started from the undistorted crystal. Other minima weren't looked for, and one may be lower."]}, "run_times": {"this_property": ["The learned potential PET-OMat, relaxations of a supercell with an antisite pair, 2 runs (64 atoms): 78 s (4 defect positions) and 91 s (8 defect positions) on 16 vCPUs.", "r²SCAN relaxation in a fixed cell, 15 runs (64 atoms, 2×2×2 k-mesh): from 46 s (spin-polarised, 5 steps) to 4.0 min (spin-polarised, 15 steps) on 16 vCPUs (AMD EPYC), summing to 35 min.", "r²SCAN single point, 26 runs (64 atoms): from 21 s to 1.8 min (both of those: 2×2×2 k-mesh, spin-polarised) on 16 vCPUs (AMD EPYC), summing to 14 min.", "r²SCAN single point, 2 runs (32 atoms): 13 s (16 k-points) and 20 s (32 k-points) on 4 vCPUs (AMD EPYC).", "r²SCAN single point (64 atoms, 2×2×2 k-mesh, spin-polarised): 1.8 min on 16 vCPUs (AMD EPYC).", "Together these used 14 vCPU-hours.", "Its runs, timed or not, include those on the perfect crystal."]}}